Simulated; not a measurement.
{"formula": "YZr2B6", "space_group": "P6/mmm", "property": "plasma frequency and Fermi velocity", "method": {"name": "r²SCAN", "program": "The DFT code and BoltzTraP2 26.3.1", "known_error": "In our tests on 28 metals, its plasma frequencies missed the measured ones by 13% in the median and were mostly too high, most of all in the magnets Fe and FeSn, at 1.7 and 2.6 times the measured."}, "notes": ["BoltzTraP2 interpolated the bands from 190 irreducible k-points. The sums over the Fermi surface are at 300 K, without spin–orbit coupling. The plasma frequency is Drude's, unscreened. All electrons are taken to have one mean free path λ, which isn't calculated. Correlations that make electrons heavier are left out."], "structure": {"cell": {"a": 5.561, "c": 3.645}, "sites": [["Y", "1a", 0, 0, 0], ["Zr", "2c", "1/3", "2/3", 0], ["B", "6k", 0.3379, 0, 0.5]], "relaxed_in": "r²SCAN", "starting_structure": "a calculated one from the Alexandria database"}, "values": {"plasma_frequency_eV": 5.09, "rms_fermi_velocity_1e5_m_per_s": 8.1, "resistivity_times_mean_free_path_1e-16_ohm_m2": 15.5, "lowest_plasma_frequency_eV": 4.77, "highest_plasma_frequency_eV": 5.24, "resistivity_times_mean_free_path_along_best_axis_1e-16_ohm_m2": 14.5, "resistivity_times_mean_free_path_along_worst_axis_1e-16_ohm_m2": 18.1}, "ground_state": {"method": "r²SCAN", "program": "dft", "energy_above_hull_meV_per_atom": 18, "magnetic_order": "none"}, "notes_on_the_results": {"notes": ["The plasma frequency is 5.24 eV in the ab plane and 4.77 along c, with a root mean square of 5.09. On their own k-mesh, these sums have 0.16 states per eV and atom at the Fermi level.", "The resistivity times λ is 14.5 × 10⁻¹⁶ Ω m² in the ab plane and 18.1 along c, with a harmonic mean of 15.5."]}, "run_times": {"this_property": ["r²SCAN single point with band energies, 2 runs (9 atoms, 539 k-points): 9 s (bands at 84 k-points) and 9 s (bands at 190 k-points) on 4 vCPUs (AMD EPYC).", "r²SCAN single point with band energies (9 atoms, 539 k-points, bands at 320 k-points): 7 s on 16 vCPUs (AMD EPYC).", "BoltzTraP2, band interpolation and Boltzmann transport, 2 runs (9 atoms): 8 s (4 bands, 190 irreducible k-points) and 9 s (3 bands, 84 irreducible k-points) on 4 vCPUs (Intel Xeon).", "Together these used 4.2 vCPU-minutes."]}}